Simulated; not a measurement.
{"material": "amorphous Si₁O₀.₈N₀.₈ on SiGe₃", "family": "amorphous insulators on silicon, germanium and other cubic channels", "design": {"channel": "SiGe3", "host": "Si", "guest": null, "share": 0.4, "nitrogen": 0.5}, "what": "one periodic stack of amorphous Si₁O₀.₈N₀.₈ and SiGe₃(001), with two interfaces", "formula": "Ge64N52O52Si81", "method": "A stack is periodic, with two abrupt interfaces on SiGe₃(001), and has no native oxide, interlayer, hydrogen or fixed charge. The insulator has just enough extra anions to take the electrons of the faces' cut bonds. The channel is an unstrained, ordered cell of eight atoms, and not a random alloy. The insulator was melted and quenched between the faces by the learned potential PET-MAD, with every mass set to 25 u, under restraints that keep the channel whole, its back bonds free of anions, the anions apart and the film unpolarised. Then r²SCAN relaxed it for up to about eight steps at one k-point, with the channel's inner planes held, and lined up the two sides by the potentials at their atoms. The insulator's edges are medians over 5 cells of the glass alone, which PET-MAD quenched and r²SCAN relaxed. They are from PBE0 with 1/ε∞ of exact exchange, in one snapshot of PET-MAD's zero-point and 300 K vibrations. The channel's edges are HSE06's at r²SCAN's lattice, with the valence edge raised as spin–orbit coupling raises r²SCAN's. The code is our DFT code, but for the channel's lattice and spin–orbit shift and the glass's ε∞, which are VASP's.", "check_against_measurements": {"summary": "This method failed its check, against internal photoemission from one group on 12 channels and photoemission from seven groups on silicon. Between channels, a change in the insulator's conduction edge over the channel's valence edge was 0.68 eV off (root mean square), where 0.5 was allowed and predicting no change gives 0.70. A change of insulator was 0.69 eV off for electrons, against 0.64, and 0.87 for holes, against 0.92. Without silica, both were about twice as far off as predicting no change. Against internal photoemission, the conduction edges of insulators other than silica lay 0.5 eV too low on silicon, on average, and 0.5 eV too high on germanium. Barriers for holes were 0.7 eV too high on average, and Al₂O₃'s and HfO₂'s on silicon 0.9 to 2.3 eV too high. Nine of the alloy channels weren't compared, SiGe among them. The channel's gap, which the barrier for electrons subtracts, is unchecked, as are the density, the permittivity and the bonds.", "properties": {}}, "caveats": ["The potential feels no long-range field, and it sets where the ions near the interface end up, and so the interface's dipole. Melting eight pairs again in r²SCAN moved their mean barriers by up to 0.7 eV, and the standard errors leave that out.", "A stack has a gap if r²SCAN gives it over 0.3 eV at its one k-point. The others are averaged in, and the mean is unsound if they are the majority.", "By our own rule, a cell is partly crystallised if its cations' strongest Bragg peak is over half a perfect crystal's. Glassy ones have 0.15 to 0.4 of it, and some lie between.", "The hybrid's gaps of these glasses can miss those of real films by about 2 eV either way. Silica's is 9.9 eV against a measured 8.9 (Afanas'ev and Stesmans, 2000)."], "this_stack": {"electron_barrier_ev": null, "hole_barrier_ev": null, "r2scan_gap_at_one_k_point_ev": 0.078}, "mean_of_all_stacks": {"electron_barrier_ev": null, "hole_barrier_ev": null, "percent_with_a_gap": 10.0}, "partly_crystallised": false, "strongest_bragg_peak_of_the_cations": 0.178, "mean_atom_of_the_channel_faces": {"bonds_to_insulator_anions": 1.812, "bonds_to_insulator_cations": 0.125, "bonds_along_the_face": 0.0, "share_with_under_four_bonds": 0.25}, "largest_force_left_ev_angstrom": 0.106, "quench_ps": 13.8, "structure_from_learned_potential": {"lattice_angstrom": [[11.229, 0.0, 0.0], [0.0, 11.229, 0.0], [0.0, 0.0, 32.563]], "sites_fractional": [["Ge", 0.0033, 0.0002, 0.4203], ["Ge", 0.2497, 0.2673, 0.4233], ["Ge", 0.9536, 0.4674, 0.4504], ["Ge", 0.272, 0.7898, 0.4267], ["Ge", 0.4812, 0.9905, 0.4252], ["Ge", 0.6934, 0.2128, 0.4234], ["Ge", 0.4738, 0.4852, 0.4285], ["Ge", 0.7899, 0.7889, 0.4239], ["Ge", 0.3655, 0.1247, 0.3827], ["Ge", 0.3698, 0.6316, 0.3868], ["Ge", 0.8656, 0.1329, 0.3859], ["Ge", 0.8849, 0.6124, 0.3929], ["Si", 0.1068, 0.3968, 0.3916], ["Si", 0.1327, 0.8798, 0.3797], ["Si", 0.6179, 0.3808, 0.3859], ["Si", 0.6285, 0.8824, 0.3856], ["Si", 0.2499, 0.002, 0.3406], ["Si", 0.2443, 0.4995, 0.3467], ["Si", 0.7509, 0.0011, 0.3436], ["Si", 0.7507, 0.5015, 0.3468], ["Ge", 0.0014, 0.2608, 0.3466], ["Ge", 0.9994, 0.7471, 0.3453], ["Ge", 0.4996, 0.2507, 0.3439], ["Ge", 0.5047, 0.7506, 0.3454], ["Ge", 0.1264, 0.1236, 0.3017], ["Ge", 0.3736, 0.3764, 0.3017], ["Ge", 0.1264, 0.6236, 0.3017], ["Ge", 0.3736, 0.8764, 0.3017], ["Ge", 0.6264, 0.1236, 0.3017], ["Ge", 0.8736, 0.3764, 0.3017], ["Ge", 0.6264, 0.6236, 0.3017], ["Ge", 0.8736, 0.8764, 0.3017], ["Ge", 0.0014, 0.9986, 0.2577], ["Ge", 0.2486, 0.2514, 0.2577], ["Ge", 0.0014, 0.4986, 0.2577], ["Ge", 0.2486, 0.7514, 0.2577], ["Ge", 0.5014, 0.9986, 0.2577], ["Ge", 0.7486, 0.2514, 0.2577], ["Ge", 0.5014, 0.4986, 0.2577], ["Ge", 0.7486, 0.7514, 0.2577], ["Ge", 0.3736, 0.1236, 0.2146], ["Ge", 0.3736, 0.6236, 0.2146], ["Ge", 0.8736, 0.1236, 0.2146], ["Ge", 0.8736, 0.6236, 0.2146], ["Si", 0.1264, 0.3764, 0.2146], ["Si", 0.1264, 0.8764, 0.2146], ["Si", 0.6264, 0.3764, 0.2146], ["Si", 0.6264, 0.8764, 0.2146], ["Si", 0.2486, 0.9986, 0.1724], ["Si", 0.2486, 0.4986, 0.1724], ["Si", 0.7486, 0.9986, 0.1724], ["Si", 0.7486, 0.4986, 0.1724], ["Ge", 0.0014, 0.2514, 0.1724], ["Ge", 0.0014, 0.7514, 0.1724], ["Ge", 0.5014, 0.2514, 0.1724], ["Ge", 0.5014, 0.7514, 0.1724], ["Ge", 0.1264, 0.1236, 0.1293], ["Ge", 0.3736, 0.3764, 0.1293], ["Ge", 0.1264, 0.6236, 0.1293], ["Ge", 0.3736, 0.8764, 0.1293], ["Ge", 0.6264, 0.1236, 0.1293], ["Ge", 0.8736, 0.3764, 0.1293], ["Ge", 0.6264, 0.6236, 0.1293], ["Ge", 0.8736, 0.8764, 0.1293], ["Ge", 0.0159, 0.9911, 0.0816], ["Ge", 0.2453, 0.2533, 0.084], ["Ge", 0.0052, 0.5021, 0.0836], ["Ge", 0.2569, 0.7429, 0.0822], ["Ge", 0.5046, 0.9974, 0.0836], ["Ge", 0.7528, 0.2462, 0.0837], ["Ge", 0.5104, 0.4966, 0.0839], ["Ge", 0.7478, 0.7531, 0.0886], ["Ge", 0.3774, 0.1293, 0.0423], ["Ge", 0.4105, 0.639, 0.0395], ["Ge", 0.889, 0.1271, 0.0407], ["Ge", 0.8656, 0.6307, 0.0451], ["Si", 0.1362, 0.3891, 0.0382], ["Si", 0.1368, 0.8575, 0.0339], ["Si", 0.6362, 0.3745, 0.0393], ["Si", 0.6429, 0.8751, 0.0428], ["Si", 0.2742, 0.9915, 0.9991], ["Si", 0.2931, 0.5028, 0.0019], ["Si", 0.7634, 0.9997, 0.0014], ["Si", 0.7571, 0.5056, 0.9999], ["Ge", 0.9738, 0.2951, 0.9959], ["Ge", 0.9321, 0.7824, 0.9902], ["Ge", 0.4786, 0.2816, 0.9975], ["Ge", 0.5983, 0.7256, 0.9884], ["N", 0.9364, 0.5885, 0.7232], ["Si", 0.7469, 0.8752, 0.8192], ["N", 0.1928, 0.4878, 0.5874], ["N", 0.2375, 0.9184, 0.8467], ["N", 0.3547, 0.3814, 0.4415], ["O", 0.8189, 0.3709, 0.7472], ["Si", 0.1386, 0.1566, 0.7706], ["O", 0.503, 0.0767, 0.5283], ["Si", 0.9544, 0.947, 0.7586], ["O", 0.7756, 0.5704, 0.5362], ["O", 0.7151, 0.1597, 0.5154], ["Si", 0.8863, 0.2297, 0.9026], ["Si", 0.5392, 0.0301, 0.7807], ["Si", 0.296, 0.2254, 0.8411], ["N", 0.2447, 0.2159, 0.9417], ["Si", 0.4493, 0.8742, 0.9303], ["Si", 0.9014, 0.7328, 0.709], ["Si", 0.297, 0.8851, 0.6467], ["Si", 0.252, 0.8101, 0.8073], ["Si", 0.4244, 0.1194, 0.6293], ["N", 0.6912, 0.9549, 0.5597], ["O", 0.0174, 0.3271, 0.6038], ["Si", 0.2306, 0.337, 0.7147], ["N", 0.362, 0.9917, 0.9519], ["N", 0.9932, 0.5642, 0.4961], ["O", 0.8984, 0.7104, 0.6595], ["N", 0.8913, 0.9201, 0.8066], ["Si", 0.7069, 0.9136, 0.9216], ["O", 0.0301, 0.8015, 0.512], ["Si", 0.0157, 0.7154, 0.9014], ["Si", 0.0854, 0.4152, 0.7858], ["N", 0.9504, 0.6672, 0.9452], ["Si", 0.3762, 0.1419, 0.9284], ["Si", 0.2673, 0.6662, 0.9246], ["O", 0.389, 0.6424, 0.5725], ["N", 0.8847, 0.4351, 0.977], ["O", 0.0606, 0.0398, 0.7654], ["Si", 0.6566, 0.6802, 0.7352], ["N", 0.0994, 0.4488, 0.9326], ["O", 0.7797, 0.527, 0.8507], ["N", 0.003, 0.8299, 0.7289], ["N", 0.5638, 0.0745, 0.6143], ["N", 0.0148, 0.2231, 0.939], ["O", 0.0004, 0.8617, 0.8779], ["N", 0.1664, 0.2731, 0.8672], ["N", 0.9442, 0.1191, 0.8642], ["Si", 0.4014, 0.3682, 0.6708], ["N", 0.6602, 0.9438, 0.7802], ["Si", 0.5552, 0.9586, 0.6517], ["N", 0.24, 0.2221, 0.4795], ["O", 0.248, 0.1389, 0.8031], ["Si", 0.6879, 0.82, 0.5858], ["N", 0.3816, 0.8863, 0.4483], ["N", 0.3917, 0.315, 0.812], ["N", 0.5178, 0.1391, 0.7507], ["O", 0.3833, 0.5441, 0.7798], ["Si", 0.1573, 0.8029, 0.7218], ["O", 0.8914, 0.9881, 0.5247], ["N", 0.7699, 0.9114, 0.8709], ["N", 0.2414, 0.846, 0.7598], ["O", 0.54, 0.7206, 0.7606], ["O", 0.0634, 0.1954, 0.5351], ["O", 0.8624, 0.1617, 0.5744], ["Si", 0.3462, 0.3281, 0.4926], ["O", 0.4398, 0.9874, 0.8109], ["O", 0.4408, 0.2504, 0.6472], ["N", 0.7635, 0.7838, 0.727], ["N", 0.9529, 0.5598, 0.5894], ["Si", 0.87, 0.5051, 0.7584], ["O", 0.3704, 0.7659, 0.6346], ["Si", 0.1459, 0.3164, 0.9183], ["Si", 0.5046, 0.4448, 0.5174], ["N", 0.545, 0.5644, 0.8274], ["Si", 0.0663, 0.4669, 0.6104], ["Si", 0.1268, 0.1179, 0.9464], ["N", 0.156, 0.7647, 0.9129], ["O", 0.1828, 0.2036, 0.7263], ["O", 0.5824, 0.4668, 0.5574], ["N", 0.8984, 0.8891, 0.4461], ["N", 0.3817, 0.3374, 0.7232], ["O", 0.139, 0.0571, 0.9904], ["Si", 0.2818, 0.5577, 0.5562], ["Si", 0.1612, 0.5858, 0.8488], ["N", 0.7142, 0.561, 0.6202], ["O", 0.4845, 0.4749, 0.6519], ["N", 0.5906, 0.8308, 0.9425], ["O", 0.2684, 0.5819, 0.8831], ["Si", 0.3727, 0.9886, 0.8544], ["N", 0.5014, 0.2169, 0.9446], ["N", 0.4993, 0.2971, 0.502], ["O", 0.2197, 0.925, 0.6056], ["Si", 0.6213, 0.521, 0.6605], ["N", 0.9578, 0.4893, 0.7991], ["Si", 0.6631, 0.5815, 0.5688], ["Si", 0.6454, 0.1597, 0.94], ["Si", 0.5759, 0.1675, 0.5002], ["N", 0.597, 0.715, 0.563], ["N", 0.4271, 0.8994, 0.5671], ["N", 0.5904, 0.8333, 0.6258], ["Si", 0.0757, 0.5462, 0.7045], ["O", 0.3813, 0.7468, 0.9334], ["Si", 0.9639, 0.2624, 0.5637], ["Si", 0.5451, 0.9989, 0.5683], ["O", 0.908, 0.3722, 0.5359], ["O", 0.1533, 0.7054, 0.4516], ["O", 0.1595, 0.6611, 0.7071], ["N", 0.9326, 0.343, 0.8679], ["N", 0.4035, 0.9925, 0.6595], ["Si", 0.1492, 0.1198, 0.5047], ["N", 0.3521, 0.4524, 0.5233], ["O", 0.0518, 0.4953, 0.6595], ["O", 0.6123, 0.6329, 0.6919], ["Si", 0.9106, 0.5181, 0.5403], ["O", 0.1294, 0.0165, 0.9119], ["Si", 0.9187, 0.4857, 0.85], ["Si", 0.7238, 0.9329, 0.7303], ["Si", 0.9065, 0.9719, 0.8565], ["Si", 0.4697, 0.4456, 0.804], ["O", 0.2443, 0.5948, 0.9665], ["Si", 0.6811, 0.4128, 0.7419], ["O", 0.1769, 0.4706, 0.8198], ["N", 0.7558, 0.24, 0.9219], ["O", 0.6352, 0.9725, 0.6942], ["N", 0.0142, 0.596, 0.869], ["O", 0.6708, 0.1053, 0.9868], ["N", 0.0667, 0.0285, 0.4715], ["O", 0.3348, 0.1197, 0.59], ["N", 0.1294, 0.434, 0.7362], ["Si", 0.0985, 0.6791, 0.4976], ["Si", 0.1491, 0.8957, 0.8873], ["O", 0.3787, 0.4014, 0.9822], ["Si", 0.7883, 0.0665, 0.5461], ["N", 0.7218, 0.561, 0.7652], ["O", 0.2262, 0.0207, 0.5294], ["O", 0.1939, 0.8714, 0.68], ["O", 0.6335, 0.0376, 0.9135], ["O", 0.2543, 0.3781, 0.6668], ["Si", 0.4588, 0.2686, 0.7619], ["Si", 0.4581, 0.6593, 0.7962], ["O", 0.5448, 0.523, 0.4761], ["Si", 0.2999, 0.9871, 0.5705], ["N", 0.8208, 0.9134, 0.9603], ["N", 0.0548, 0.2659, 0.7936], ["O", 0.6674, 0.4158, 0.6925], ["O", 0.8469, 0.0071, 0.7309], ["O", 0.3844, 0.7561, 0.8201], ["Si", 0.9725, 0.9197, 0.4929], ["Si", 0.0281, 0.2419, 0.8447], ["N", 0.6791, 0.5999, 0.9706], ["N", 0.5691, 0.3735, 0.7716], ["N", 0.3684, 0.1286, 0.8747], ["N", 0.5835, 0.1155, 0.4489], ["Si", 0.4606, 0.7607, 0.5923], ["O", 0.4574, 0.9073, 0.8823], ["O", 0.1599, 0.7054, 0.8221], ["Si", 0.9845, 0.5177, 0.9512], ["Si", 0.6898, 0.594, 0.8202], ["Si", 0.8529, 0.6443, 0.6178], ["O", 0.8206, 0.7634, 0.5904], ["O", 0.7144, 0.735, 0.8196], ["O", 0.2085, 0.6518, 0.5263]]}, "structure_after_r2scan": {"lattice_angstrom": [[11.229, 0.0, 0.0], [0.0, 11.229, 0.0], [0.0, 0.0, 32.563]], "sites_fractional": [["Ge", 0.9976, 0.998, 0.4221], ["Ge", 0.2441, 0.2616, 0.4254], ["Ge", 0.9473, 0.459, 0.4533], ["Ge", 0.2675, 0.7882, 0.4297], ["Ge", 0.4782, 0.9835, 0.4277], ["Ge", 0.6854, 0.2034, 0.4237], ["Ge", 0.4676, 0.4783, 0.4322], ["Ge", 0.7938, 0.7839, 0.4215], ["Ge", 0.3634, 0.122, 0.3844], ["Ge", 0.3683, 0.6291, 0.3897], ["Ge", 0.8627, 0.1305, 0.3858], ["Ge", 0.8867, 0.6021, 0.3941], ["Si", 0.1038, 0.3944, 0.393], ["Si", 0.1297, 0.8796, 0.3817], ["Si", 0.6157, 0.3791, 0.3887], ["Si", 0.6267, 0.8777, 0.3861], ["Si", 0.2483, 0.9995, 0.3415], ["Si", 0.2437, 0.4973, 0.3479], ["Si", 0.7475, 0.9983, 0.3438], ["Si", 0.7494, 0.4987, 0.3473], ["Ge", 0.001, 0.26, 0.3466], ["Ge", 0.997, 0.7469, 0.3465], ["Ge", 0.4991, 0.2481, 0.3454], ["Ge", 0.5014, 0.7475, 0.346], ["Ge", 0.1264, 0.1236, 0.3017], ["Ge", 0.3736, 0.3764, 0.3017], ["Ge", 0.1264, 0.6236, 0.3017], ["Ge", 0.3736, 0.8764, 0.3017], ["Ge", 0.6264, 0.1236, 0.3017], ["Ge", 0.8736, 0.3764, 0.3017], ["Ge", 0.6264, 0.6236, 0.3017], ["Ge", 0.8736, 0.8764, 0.3017], ["Ge", 0.0014, 0.9986, 0.2577], ["Ge", 0.2486, 0.2514, 0.2577], ["Ge", 0.0014, 0.4986, 0.2577], ["Ge", 0.2486, 0.7514, 0.2577], ["Ge", 0.5014, 0.9986, 0.2577], ["Ge", 0.7486, 0.2514, 0.2577], ["Ge", 0.5014, 0.4986, 0.2577], ["Ge", 0.7486, 0.7514, 0.2577], ["Ge", 0.3736, 0.1236, 0.2146], ["Ge", 0.3736, 0.6236, 0.2146], ["Ge", 0.8736, 0.1236, 0.2146], ["Ge", 0.8736, 0.6236, 0.2146], ["Si", 0.1264, 0.3764, 0.2146], ["Si", 0.1264, 0.8764, 0.2146], ["Si", 0.6264, 0.3764, 0.2146], ["Si", 0.6264, 0.8764, 0.2146], ["Si", 0.2486, 0.9986, 0.1724], ["Si", 0.2486, 0.4986, 0.1724], ["Si", 0.7486, 0.9986, 0.1724], ["Si", 0.7486, 0.4986, 0.1724], ["Ge", 0.0014, 0.2514, 0.1724], ["Ge", 0.0014, 0.7514, 0.1724], ["Ge", 0.5014, 0.2514, 0.1724], ["Ge", 0.5014, 0.7514, 0.1724], ["Ge", 0.1264, 0.1236, 0.1293], ["Ge", 0.3736, 0.3764, 0.1293], ["Ge", 0.1264, 0.6236, 0.1293], ["Ge", 0.3736, 0.8764, 0.1293], ["Ge", 0.6264, 0.1236, 0.1293], ["Ge", 0.8736, 0.3764, 0.1293], ["Ge", 0.6264, 0.6236, 0.1293], ["Ge", 0.8736, 0.8764, 0.1293], ["Ge", 0.0142, 0.9924, 0.0824], ["Ge", 0.2433, 0.2536, 0.0848], ["Ge", 0.0057, 0.5023, 0.0845], ["Ge", 0.2546, 0.7423, 0.0832], ["Ge", 0.5022, 0.9981, 0.0848], ["Ge", 0.7512, 0.2444, 0.0844], ["Ge", 0.5076, 0.4969, 0.0848], ["Ge", 0.7477, 0.7528, 0.0899], ["Ge", 0.3736, 0.1276, 0.0438], ["Ge", 0.4033, 0.6363, 0.0401], ["Ge", 0.8847, 0.1239, 0.0409], ["Ge", 0.8619, 0.6263, 0.0472], ["Si", 0.1305, 0.3855, 0.0388], ["Si", 0.1296, 0.8554, 0.0357], ["Si", 0.6307, 0.3709, 0.0411], ["Si", 0.6358, 0.8717, 0.0456], ["Si", 0.2668, 0.9905, 0.0017], ["Si", 0.2847, 0.4983, 0.0044], ["Si", 0.7552, 0.9942, 0.0048], ["Si", 0.7506, 0.5028, 0.0034], ["Ge", 0.9673, 0.2915, 0.9973], ["Ge", 0.9165, 0.7749, 0.9907], ["Ge", 0.4718, 0.2786, 0.9994], ["Ge", 0.5858, 0.7223, 0.993], ["N", 0.9244, 0.5779, 0.7262], ["Si", 0.7333, 0.863, 0.8211], ["N", 0.1801, 0.4841, 0.5906], ["N", 0.2272, 0.9087, 0.85], ["N", 0.3498, 0.3734, 0.4449], ["O", 0.8062, 0.3585, 0.7508], ["Si", 0.1253, 0.1467, 0.7723], ["O", 0.4945, 0.0669, 0.5292], ["Si", 0.9417, 0.9365, 0.7604], ["O", 0.7681, 0.5574, 0.539], ["O", 0.7059, 0.1526, 0.5183], ["Si", 0.8771, 0.2196, 0.9052], ["Si", 0.5249, 0.0153, 0.7815], ["Si", 0.2841, 0.216, 0.8422], ["N", 0.237, 0.2106, 0.9441], ["Si", 0.4377, 0.8685, 0.9333], ["Si", 0.8902, 0.7219, 0.7111], ["Si", 0.2867, 0.8728, 0.6482], ["Si", 0.2392, 0.7994, 0.8102], ["Si", 0.4128, 0.107, 0.6307], ["N", 0.6824, 0.9461, 0.562], ["O", 0.0096, 0.315, 0.6066], ["Si", 0.2166, 0.326, 0.7158], ["N", 0.3533, 0.988, 0.955], ["N", 0.9883, 0.5574, 0.4991], ["O", 0.8895, 0.6986, 0.6619], ["N", 0.8772, 0.9094, 0.8088], ["Si", 0.696, 0.9037, 0.9242], ["O", 0.0208, 0.7957, 0.5148], ["Si", 0.0022, 0.7082, 0.9025], ["Si", 0.0743, 0.406, 0.788], ["N", 0.9372, 0.6614, 0.9467], ["Si", 0.3677, 0.1369, 0.9301], ["Si", 0.2543, 0.6606, 0.9272], ["O", 0.3824, 0.6288, 0.5754], ["N", 0.8786, 0.4327, 0.9802], ["O", 0.0462, 0.0295, 0.7701], ["Si", 0.6437, 0.6685, 0.737], ["N", 0.0915, 0.4396, 0.936], ["O", 0.7657, 0.5146, 0.8528], ["N", 0.9917, 0.8193, 0.7315], ["N", 0.5524, 0.064, 0.6159], ["N", 0.0069, 0.2157, 0.9415], ["O", 0.9881, 0.8548, 0.8803], ["N", 0.1548, 0.2615, 0.8694], ["N", 0.932, 0.1089, 0.8673], ["Si", 0.3879, 0.3558, 0.6723], ["N", 0.6476, 0.9313, 0.7819], ["Si", 0.5441, 0.9473, 0.6528], ["N", 0.2323, 0.2139, 0.4818], ["O", 0.2347, 0.1282, 0.805], ["Si", 0.6787, 0.8098, 0.5871], ["N", 0.3735, 0.8882, 0.4527], ["N", 0.3798, 0.305, 0.8138], ["N", 0.5027, 0.127, 0.753], ["O", 0.3693, 0.5338, 0.7811], ["Si", 0.1462, 0.7924, 0.7239], ["O", 0.8809, 0.9794, 0.5257], ["N", 0.7579, 0.8992, 0.8735], ["N", 0.2285, 0.8344, 0.7627], ["O", 0.5282, 0.7103, 0.7632], ["O", 0.0591, 0.185, 0.5384], ["O", 0.8553, 0.1515, 0.5765], ["Si", 0.3382, 0.3186, 0.4952], ["O", 0.43, 0.9742, 0.8137], ["O", 0.4264, 0.2366, 0.6499], ["N", 0.7523, 0.7713, 0.7298], ["N", 0.9438, 0.5492, 0.5922], ["Si", 0.8574, 0.4933, 0.7607], ["O", 0.3608, 0.7543, 0.6364], ["Si", 0.1364, 0.3082, 0.9199], ["Si", 0.4949, 0.4357, 0.5213], ["N", 0.5314, 0.5528, 0.8292], ["Si", 0.0537, 0.4551, 0.6134], ["Si", 0.1195, 0.1122, 0.949], ["N", 0.1413, 0.7569, 0.916], ["O", 0.1674, 0.1932, 0.7278], ["O", 0.5727, 0.456, 0.5615], ["N", 0.8945, 0.8836, 0.4471], ["N", 0.3671, 0.3261, 0.7249], ["O", 0.133, 0.0586, 0.9941], ["Si", 0.273, 0.5493, 0.5586], ["Si", 0.1479, 0.5768, 0.8516], ["N", 0.705, 0.5515, 0.6228], ["O", 0.4737, 0.4613, 0.6544], ["N", 0.5784, 0.8268, 0.9469], ["O", 0.2551, 0.5751, 0.8862], ["Si", 0.3621, 0.98, 0.8568], ["N", 0.494, 0.2098, 0.9473], ["N", 0.4902, 0.2888, 0.5059], ["O", 0.2091, 0.9128, 0.6073], ["Si", 0.6104, 0.5089, 0.6621], ["N", 0.9457, 0.4786, 0.8016], ["Si", 0.6547, 0.5712, 0.5709], ["Si", 0.6378, 0.1521, 0.9435], ["Si", 0.5678, 0.1603, 0.5023], ["N", 0.5887, 0.704, 0.5646], ["N", 0.4177, 0.8892, 0.5687], ["N", 0.5805, 0.8219, 0.6273], ["Si", 0.063, 0.5356, 0.7069], ["O", 0.3669, 0.7431, 0.9369], ["Si", 0.9573, 0.2513, 0.5657], ["Si", 0.5356, 0.9897, 0.5693], ["O", 0.9051, 0.363, 0.5381], ["O", 0.1515, 0.7043, 0.4557], ["O", 0.1466, 0.6503, 0.71], ["N", 0.9218, 0.3325, 0.8705], ["N", 0.3924, 0.9805, 0.6612], ["Si", 0.1423, 0.1107, 0.5066], ["N", 0.3411, 0.4395, 0.5278], ["O", 0.039, 0.4813, 0.6625], ["O", 0.5977, 0.6191, 0.6944], ["Si", 0.9045, 0.5092, 0.5425], ["O", 0.1183, 0.0053, 0.9167], ["Si", 0.9049, 0.4744, 0.8519], ["Si", 0.7116, 0.9205, 0.7318], ["Si", 0.8923, 0.9622, 0.8581], ["Si", 0.4569, 0.4352, 0.8049], ["O", 0.233, 0.5892, 0.9693], ["Si", 0.6692, 0.4006, 0.7435], ["O", 0.1641, 0.4616, 0.8229], ["N", 0.7527, 0.2321, 0.9291], ["O", 0.6207, 0.9591, 0.6965], ["N", 0.0007, 0.5836, 0.8727], ["O", 0.6583, 0.0952, 0.9903], ["N", 0.0583, 0.0227, 0.4738], ["O", 0.3234, 0.1076, 0.5915], ["N", 0.1178, 0.4237, 0.7386], ["Si", 0.0911, 0.6748, 0.5004], ["Si", 0.1373, 0.8878, 0.8901], ["O", 0.3719, 0.3973, 0.9852], ["Si", 0.7796, 0.0574, 0.5479], ["N", 0.7091, 0.5499, 0.7677], ["O", 0.2154, 0.0084, 0.5312], ["O", 0.1851, 0.8593, 0.6823], ["O", 0.629, 0.0311, 0.9167], ["O", 0.2409, 0.3674, 0.6681], ["Si", 0.4458, 0.2572, 0.763], ["Si", 0.4444, 0.6481, 0.7979], ["O", 0.5336, 0.5162, 0.4807], ["Si", 0.2893, 0.9746, 0.572], ["N", 0.8105, 0.902, 0.9643], ["N", 0.0438, 0.2568, 0.796], ["O", 0.6598, 0.4055, 0.6942], ["O", 0.8338, 0.9961, 0.7331], ["O", 0.37, 0.7421, 0.8233], ["Si", 0.9646, 0.9127, 0.4941], ["Si", 0.0166, 0.2315, 0.8466], ["N", 0.6715, 0.6002, 0.9759], ["N", 0.5565, 0.3618, 0.773], ["N", 0.3573, 0.1206, 0.8767], ["N", 0.5765, 0.1106, 0.4511], ["Si", 0.4519, 0.7504, 0.5939], ["O", 0.4477, 0.9018, 0.8856], ["O", 0.1437, 0.6988, 0.8263], ["Si", 0.974, 0.5113, 0.9509], ["Si", 0.6762, 0.5819, 0.8219], ["Si", 0.8428, 0.6349, 0.62], ["O", 0.8113, 0.7536, 0.5928], ["O", 0.7028, 0.7227, 0.8231], ["O", 0.1977, 0.6456, 0.5308]]}, "definitions": "The barrier for holes is the channel's valence edge less the insulator's, and that for electrons is the insulator's conduction edge less the channel's. By our own rule, the glass's valence edge passes over one filled level for every 20 anions, which in oxides usually puts it 0.2 to 0.7 eV under the highest, and with nitrogen can put it further. Its conduction edge passes over up to as many empty levels that are spread over fewer than ten atoms.", "notes_on_the_results": {"why_null": "Most of this design's stacks have no gap, so charge can cross their interfaces and pin the line-up. The mean barriers are left null, as are those of each stack with no gap."}, "run_times": ["r²SCAN and HSE06 on the channel's crystal in our DFT code (8 atoms): 227 s on 16 vCPUs (AMD EPYC).", "melt, quench and vibrations of the glass with PET-MAD, 6 runs (125 atoms): 1,807 to 3,124 s each on 4 vCPUs (AMD EPYC).", "r²SCAN relaxation of the glass in our DFT code, 5 runs (125 atoms): 89 to 434 s each on 16 vCPUs (AMD EPYC).", "levels of the glass in our DFT code, once with HSE06 and twice with dielectric-dependent PBE0, 5 runs (125 atoms): 281 to 481 s each on 16 vCPUs (AMD EPYC, Intel Xeon).", "r²SCAN relaxation of the glass in our DFT code, with no result: 279 s on 16 vCPUs (AMD EPYC).", "melt and quench of the insulator on the channel with PET-MAD, 10 runs (249 atoms): 1,032 to 2,041 s each on 16 vCPUs (AMD EPYC).", "r²SCAN relaxation of the stack in our DFT code, 10 runs (249 atoms): 217 to 442 s each on 16 vCPUs (AMD EPYC, Intel Xeon)."]}